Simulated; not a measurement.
{"formula": "Y2MnNiGe4", "space_group": "Amm2", "property": "magnetic ground state among collinear orders", "method": {"name": "r²SCAN", "program": "dft", "known_error": "On metals of V to Ni other than oxides and halides in our tests, it told rightly whether a magnet has a net moment or is an antiferromagnet in 82 of 96, made strong magnets' net moments 14% too large on average, and gave moments to 13 of 22 that have no magnetic order. Its competing phases and elements may have used any of our builds. Put on one zero, their energies agreed within 0.13 meV per atom in nine of ten, but about one magnetic run in fifty ended in another state."}, "notes": ["The moments are spins alone, and a site's is that within a sphere whose radius is about 0.4 of its atom's shortest bond.", "A label such as Ge1 counts that element's sites, in the structure's order.", "Plain r²SCAN's moments in the antiferromagnetic metals that we tested were about right where the measured ones are large, but 1 to 2 μB too high where those are about 2 μB or less. Plain r²SCAN also gives moments, small or large, to many metals that have no magnetic order."], "caution": "Some of these results are doubtful; see the notes after them.", "structure": {"cell": {"a": 4.26, "b": 4.15, "c": 16.793}, "sites": [["Y", "2a", 0, 0, 0], ["Y", "2b", 0.5, 0, 0.2109], ["Mn", "2a", 0, 0, 0.7855], ["Ni", "2b", 0.5, 0, 0.429], ["Ge", "2a", 0, 0, 0.3654], ["Ge", "2a", 0, 0, 0.6439], ["Ge", "2b", 0.5, 0, 0.5641], ["Ge", "2b", 0.5, 0, 0.8601]], "relaxed_in": "r²SCAN", "starting_structure": "a calculated one from the Open Quantum Materials Database"}, "values": {"magnetic_order": "antiferromagnetic", "kind_of_order_is_decided_in_this_method": true, "net_moment_μB_per_formula_unit": 0.0, "site_moments_μB": {"Mn": [3.22, -3.22], "Ge1": [0.04, -0.04], "Ge2": [0.03, -0.03]}, "list_of_orders": [{"order": "spins opposed in none of the Mn–Mn pairs at 4.22 Å, all at 4.31 Å and all at 8.44 Å", "energy_meV_per_magnetic_atom": -62}, {"order": "the ground state's order (spins opposed in none of the Mn–Mn pairs at 4.22 Å, all at 4.31 Å and none at 8.44 Å)", "energy_meV_per_magnetic_atom": -62}, {"order": "spins opposed in half of the Mn–Mn pairs at 4.22 Å, all at 4.31 Å and 3/4 at 8.44 Å", "energy_meV_per_magnetic_atom": -60}, {"order": "spins opposed in none of the Mn–Mn pairs at 4.22 Å, all at 4.31 Å and half at 8.44 Å", "energy_meV_per_magnetic_atom": -57}, {"order": "spins opposed in all of the Mn–Mn pairs at 4.22 Å, all at 4.31 Å and half at 8.44 Å", "energy_meV_per_magnetic_atom": -46}, {"order": "parallel spins", "energy_meV_per_magnetic_atom": 0}]}, "ground_state": {"method": "r²SCAN", "program": "dft", "energy_above_hull_meV_per_atom": 95}, "notes_on_the_results": {"notes": ["By their coarse meshes of k-points, the list's energies can be several meV off.", "Spins are parallel out to 4.15 Å, and opposed in all of the Mn–Mn pairs at 4.26 Å and in all at 5.95 Å. The spins form alternating (100) layers, 4.3 Å apart.", "This is the lowest state found from ten collinear starts. The list's distances and energies, per Mn, are from rougher runs with fewer k-points, on the structure relaxed from parallel spins. With the two compared states relaxed and with the full k-points, this state lies 93 meV per Mn below parallel spins. The order that is lowest in the list ends 2.0 meV per Mn above this one. The list leaves out further states, from −55 up."]}}